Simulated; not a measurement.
{"title": "Selective deposition: binding and first reactions of Mo(MeCp)(CO)₂(NO) [dicarbonyl(methylcyclopentadienyl)(nitrosyl)molybdenum] on bare Cu(111)", "notation": "A star marks what is bound to the surface. MeCp is methylcyclopentadienyl, CO is carbonyl and NO is nitrosyl.", "series": [{"series": "Selective deposition: Mo(MeCp)(CO)₂(NO) [dicarbonyl(methylcyclopentadienyl)(nitrosyl)molybdenum] on each surface", "what_changes": "the surface"}, {"series": "Selective deposition: each precursor on bare Cu(111)", "what_changes": "the precursor"}], "method": {"slab": "The slab was cut from the bulk crystal, with 4 atomic layers. The lowest 2 are held at the bulk's places. For this record DFT relaxed all but the 32 held atoms of the slab's 64 (Cu₆₄), in a periodic cell of 10.07 by 10.07 Å at 120° (0.88 nm²) that is 27.5 Å high.", "dft": "Plane-wave PAW DFT, with a cutoff of 540 eV (around which the plane waves fade out), a 4×4 mesh of k-points shifted from Γ by 0.5 and 0.5 of a step, Gaussian smearing of 0.2 eV and a dipole correction. Each gas is one molecule in a box, at the same cutoff. Structures were converged on r²SCAN+rVV10's own forces, to 0.03 eV/Å unless a doubt says otherwise, by our optimiser, in which a learned potential only chooses the next point. Each energy is then a single point with a search for lower electronic states, magnetic ones included. The values in optB88-vdW, rev-vdW-DF2 and RPBE are such single points on r²SCAN+rVV10's structures, and not those methods' own minima or saddles. RPBE has no dispersion term, so can put a state that dispersion binds, as it does a large adsorbed molecule, far too high.", "search_for_poses": "Poses of the whole molecule were proposed by the learned potential PET-MAD-S 1.6.0 and another learned potential, from 240 starts and by brief heating. DFT relaxed 6 of the lowest. The bound state is the lowest that stayed whole, of those and of the reactions' own starts, and a lower one may exist.", "search_for_reactions": "The sorts of reaction were chosen by rule, from the molecule's groups and the face's sites. Each was searched with the potential PET-MAD (PET-MAD-S 1.6, learned from r²SCAN without spin), with D3(BJ) added, from many docked starts at a few sites of each kind and from the lowest poses, by climbing from half-made bonds and by driving them. DFT followed the likeliest paths of the likeliest sorts, going by their tops and by how firmly their products are held. A product is its own path's, and a lower one may lie at another site. A saddle has a negative curvature in DFT, and was followed down on both sides. No barrier was searched for between the gas, the bound state and a path's own start, unless its outcome or doubts say so. A lower path, or another reaction altogether, may exist.", "warnings": "The optimiser's points go through the program's interface for dynamics, which can warn of a trajectory's energy whenever the search jumps to an unrelated structure. A real change of electronic state at a given structure shows against its single point, and is then listed as a doubt.", "states": "All of these are r²SCAN+rVV10's, unless a key names another method. An atom's number is its place in the cell, and a bonded neighbour is any atom within about 1.3 times the sum of the covalent radii, which at a saddle can be a mere contact. Energies count from the surface before the step, with any arriving gas far away. An imaginary wavenumber is from DFT's curvature along a direction that the optimiser's model gave, so its size is a lower limit. Atoms' moments are Hirshfeld's. Where a molecule has no bound empty level, its LUMO is a state of its box. A d band's centre is taken from 10 eV below the Fermi level to 5 eV above. The dipole is the whole cell's, and is positive where its positive end is on top. Lists of vibrations hold the other atoms still, and so can give a smaller imaginary one. Positions are those of the molecule and the atoms that hold it, with the vacuum along +z."}, "known_errors": ["This method's transition states missed our check against measurements: r²SCAN+rVV10 put 18 of 19, mostly of small molecules on silicon and metals, lower against the gas than experiments do, and was off by 0.38 eV on average (76% of their mean size, or 3.7 decades in a rate at 250 °C), and rev-vdW-DF2 by 0.30 eV (59%). A second check judged r²SCAN+rVV10's mean errors by pass marks that we fixed beforehand. Its measurements are mostly of small molecules, and its desorptions mostly of weakly bound ones, near 200 K. The 55 free-energy barriers to desorption from metals were 22% off, mostly too high, which passes, but is no better than guessing one value for all (rev-vdW-DF2 was 30% off, mostly too low, and misses). Without Au and Ag r²SCAN+rVV10's error is 32%, which would miss. The 31 on bare oxides and graphite were 18% off, which passes (rev-vdW-DF2 was 29% off, and misses). The 20 prefactors of desorption were 1.5 decades off, mostly too high, which only just passes, but is no better than guessing one value for all. The 16 free-energy barriers to a first reaction on metals were 26% off, mostly too low, which misses (rev-vdW-DF2 was 26% off, mostly too low, and misses). The 14 free-energy barriers to a layer's decomposition on metals were 51% off, mostly too high, which misses, and is no better than guessing one value for all (rev-vdW-DF2 was 50% off, and misses). The worst was four times too high, in a perfect layer that left its fragments no free site, and 3 more layers gave no value. The 10 chances that a precursor reacts at a collision were 4.2 decades off, too high in 8, which misses, and is no better than guessing one value for all (rev-vdW-DF2 was 4.0 decades off, too high in 8, and misses). About half of those references are our estimates from the dose that saturates a face, whereas the calculation is for its best site. The 12 chances that H₂ or CH₄ reacts at a collision with a metal were 1.6 decades off, too high in 12, which passes (rev-vdW-DF2 was 1.0 decades off, too high in 10, and passes). The 43 full layers' densities were 27% off, which misses. On metals the outcome was right for 42 of 43 molecules that react on heating, and 18 of 27 that leave whole, which misses. Another 5 of its slowest cases hadn't ended. No rate was checked for a precursor of Mo, Ru or Hf, on a native oxide, or for any precursor on a layer.", "In r²SCAN+rVV10, 39 bound states moved by 0.02 eV on average (1% of the binding), and by 0.2 eV at most. The tops of 34 fastest reactions moved by 0.11 eV (11% of the barrier): four were lower by 0.1 to 0.5 eV, and three were higher, the worst by 0.8 and 1.2 eV. Once a slower reaction's top fell by 0.5 eV, which made it the fastest. Both searches share their potentials and their rules for sites, so they can miss the same path.", "Outside the rates, energies are electronic ones, extrapolated to no smearing, with no zero-point, thermal or entropy terms and no spin–orbit coupling. They hold for this slab and coverage, and the slab's size wasn't varied for this case.", "The face is one ideal slab, without steps, defects or impurities other than any that its description names, and it carries one such molecule in each cell.", "These are calculated steps on ideal slabs, and no forecast of whether or where a film grows, even where the methods agree. A rule that we built on such steps called 22 of 50 published cases of selective deposition rightly (44%), where always saying “no selectivity” gets 25."], "binding": {"value": {"quantity": "adsorption energy, which is negative where it binds. With its sign turned it's the barrier to desorption, if none lies in the way of adsorption", "eV": {"r²SCAN+rVV10": -1.28, "optB88-vdW": -0.8, "rev-vdW-DF2": -0.74, "RPBE": 1.19}, "agreement": "The slab's 3 methods with dispersion agree on the sign, and span 0.54 eV, or 42% of r²SCAN+rVV10's value. RPBE, without dispersion, has the opposite sign to r²SCAN+rVV10."}, "relaxed_poses_above_the_lowest_in_r²SCAN+rVV10_eV": "0.00 (it reacted), 0.72, 1.05, 1.12, 1.12, 1.14. These are the relaxations' own energies, before any search for a lower magnetic state.", "held_by": "2 bonds between its C and the face's Cu and 2 bonds between its Mo and the face's Cu", "shortest_distances_Å": {"its C to the face's Cu": 1.95, "its Mo to the face's Cu": 2.84}, "its_most_stretched_bond": "Mo–C, by 8%", "states": {"the surface alone": {"bonded_neighbours_Å": {"Cu55": "9 Cu at 2.50 to 2.52", "Cu59": "9 Cu at 2.50 to 2.52"}, "bader_charges_e": {"Cu55": -0.03, "Cu59": -0.03}, "work_function_eV": 4.93, "d_band_centres_from_the_fermi_level_eV": {"Cu55": -2.64, "Cu59": -2.64}, "dipole_e_Å": 0.0}, "the free molecule": {"bonded_neighbours_Å": {"Mo65": "N83 1.81, C81 1.98, C79 1.98, C70 2.35, C71 2.36, C69 2.37, C66 2.38, C67 2.40", "C79": "O80 1.15, Mo65 1.98", "C81": "O82 1.15, Mo65 1.98"}, "bader_charges_e": {"Mo65": 1.51, "C79": 0.86, "C81": 0.86}, "homo_lumo_gap_eV": {"r²SCAN+rVV10": 2.92}}, "the bound molecule": {"bonded_neighbours_Å": {"Cu55": "C81 1.98, 9 Cu at 2.53 to 2.59, Mo65 2.84", "Cu59": "C79 1.95, 9 Cu at 2.52 to 2.58, Mo65 2.85", "Mo65": "N83 1.80, C81 2.11, C79 2.13, C71 2.29, C66 2.31, C70 2.35, C67 2.42, C69 2.42, Cu55 2.84, Cu59 2.85", "C79": "O80 1.18, Cu59 1.95, Mo65 2.13", "C81": "O82 1.18, Cu55 1.98, Mo65 2.11"}, "bader_charges_e": {"Cu55": 0.03, "Cu59": 0.04, "Mo65": 1.47, "C79": 0.7, "C81": 0.71, "sum over the atoms from the gas": -0.22}, "work_function_eV": 3.71, "dipole_e_Å": 0.6}}, "vibrations": {"method": "r²SCAN+rVV10, harmonic, with imaginary wavenumbers written as negative", "moving_atoms": "C8H7MoNO3", "zero_point_energy_less_the_reactants_eV": -0.04, "wavenumbers_per_cm": [3231, 3216, 3210, 3164, 3122, 3058, 2982, 1790, 1756, 1736, 1501, 1478, 1462, 1417, 1409, 1395, 1362, 1251, 1247, 1078, 1057, 1041, 1036, 987, 939, 935, 871, 852, 839, 820, 639, 624, 613, 596, 584, 548, 520, 411, 398, 376, 370, 364, 330, 325, 309, 239, 218, 189, 174, 166, 128, 107, 103, 76, 72, 62, 47, 38, 28, 23]}, "positions_Å": "Cu55 -5.06 1.46 12.28; Cu59 -2.51 1.46 12.26; Mo65 -3.77 1.17 14.80; C66 -4.44 0.34 16.84; C67 -4.92 -0.63 15.92; C68 -6.33 -1.07 15.74; C69 -3.78 -1.20 15.28; C70 -2.61 -0.60 15.82; C71 -3.01 0.35 16.79; H72 -5.06 0.95 17.48; H73 -6.55 -1.31 14.69; H74 -7.04 -0.32 16.08; H75 -6.50 -1.99 16.31; H76 -3.81 -2.00 14.54; H77 -1.60 -0.83 15.53; H78 -2.35 0.97 17.38; C79 -1.79 1.53 14.07; O80 -0.74 1.68 14.58; C81 -5.73 1.59 14.13; O82 -6.79 1.80 14.60; N83 -3.71 2.87 15.39; O84 -3.67 3.90 15.96"}, "reactions": [{"sort": "scission of its N–O bond", "equation": "Mo(MeCp)(CO)₂(NO) → O* + C₈H₇MoNO₂*", "reacting_bonds": {"where_the_path's_search_began": "over one Cu atom", "bonds_to_break": ["N83–O84"], "pairs_that_the_search_drew_together": ["N83–Cu60", "O84–Cu60"]}, "outcome": "One saddle was found on the path. The product has a lower form, which a learned potential found and DFT relaxed, and the way to it wasn't calculated. The reaction energy is that form's.", "values": [{"quantity": "barrier, from the bound molecule to the highest saddle", "eV": {"r²SCAN+rVV10": 0.71, "optB88-vdW": 0.79, "rev-vdW-DF2": 0.85, "RPBE": 1.2}, "agreement": "The slab's 3 methods with dispersion span 0.14 eV, or 20% of r²SCAN+rVV10's value."}, {"quantity": "energy of the highest saddle, from the reactants apart", "eV": {"r²SCAN+rVV10": -0.57, "optB88-vdW": -0.01, "rev-vdW-DF2": 0.11, "RPBE": 2.39}, "agreement": "The slab's 3 methods with dispersion disagree on the sign, and span 0.68 eV, or 119% of r²SCAN+rVV10's value. RPBE, without dispersion, has the opposite sign to r²SCAN+rVV10."}, {"quantity": "reaction energy with all the products on the surface, from the reactants apart", "eV": {"r²SCAN+rVV10": -2.48, "optB88-vdW": -1.67, "rev-vdW-DF2": -1.56, "RPBE": 0.72}, "agreement": "The slab's 3 methods with dispersion agree on the sign, and span 0.92 eV, or 37% of r²SCAN+rVV10's value. RPBE, without dispersion, has the opposite sign to r²SCAN+rVV10."}], "states": [{"state": "the path's start", "is": "a minimum", "energy_eV": -1.05, "lengths_Å": {"N83–O84": 1.32, "N83–Cu60": 1.99, "O84–Cu60": 2.71}, "bonded_neighbours_Å": {"Cu60": "N83 1.99, 9 Cu at 2.48 to 2.62, Mo65 2.74", "N83": "O84 1.32, Cu56 1.94, Cu60 1.99, Mo65 2.12", "O84": "N83 1.32, Cu57 1.98"}, "bader_charges_e": {"Cu60": 0.12, "N83": -0.47, "O84": -0.59, "sum over the atoms from the gas": -0.7}, "work_function_eV": 4.04, "dipole_e_Å": 0.44, "other_bonds_since_the_reactants": "Cu55–Mo65, Cu56–N83, Cu57–O84, Cu59–Mo65, Cu59–C81 and Cu60–Mo65 formed"}, {"state": "the saddle", "is": "a saddle", "energy_eV": -0.57, "lengths_Å": {"N83–O84": 1.74, "N83–Cu60": 1.9, "O84–Cu60": 2.1}, "imaginary_wavenumber_per_cm": 460, "bonded_neighbours_Å": {"Cu60": "N83 1.90, O84 2.10, 8 Cu at 2.42 to 2.67, Mo65 2.89", "N83": "Cu60 1.90, Cu56 1.93, Mo65 2.00", "O84": "Cu57 1.89, Cu61 2.08, Cu60 2.10"}, "bader_charges_e": {"Cu60": 0.28, "N83": -0.78, "O84": -0.8, "sum over the atoms from the gas": -1.15}, "work_function_eV": 4.05, "dipole_e_Å": 0.44, "other_bonds_since_the_reactants": "Cu55–Mo65, Cu56–N83, Cu57–O84, Cu59–Mo65, Cu59–C81, Cu60–Mo65 and Cu61–O84 formed"}, {"state": "the path's end", "is": "a minimum", "energy_eV": -2.22, "lengths_Å": {"N83–O84": 2.97, "N83–Cu60": 1.94, "O84–Cu60": 1.99}, "bonded_neighbours_Å": {"Cu60": "N83 1.94, O84 1.99, 9 Cu at 2.50 to 2.69, Mo65 2.91", "N83": "Cu56 1.87, Cu55 1.88, Cu60 1.94, Mo65 1.95", "O84": "Cu61 1.84, Cu57 1.85, Cu60 1.99"}, "bader_charges_e": {"Cu60": 0.45, "N83": -1.15, "O84": -1.01, "sum over the atoms from the gas": -1.79}, "work_function_eV": 3.83, "dipole_e_Å": 0.55, "other_bonds_since_the_reactants": "Cu55–Mo65, Cu55–N83, Cu56–N83, Cu57–O84, Cu59–Mo65, Cu59–C81, Cu60–Mo65 and Cu61–O84 formed"}, {"state": "the settled product", "bonded_neighbours_Å": {"Cu60": "N83 1.92, 9 Cu at 2.48 to 2.69, Mo65 2.82", "N83": "Cu56 1.85, Cu60 1.92, Cu55 1.92, Mo65 1.94", "O84": "Cu61 1.88, Cu57 1.88, Cu62 1.88"}, "bader_charges_e": {"Cu60": 0.23, "N83": -1.17, "O84": -1.02}, "work_function_eV": 3.86, "dipole_e_Å": 0.53}], "vibrations_at_its_top": {"method": "r²SCAN+rVV10, harmonic, with imaginary wavenumbers written as negative", "moving_atoms": "C8H7MoNO3", "zero_point_energy_less_the_reactants_eV": -0.1, "wavenumbers_per_cm": [3233, 3217, 3211, 3175, 3112, 3058, 2991, 1995, 1815, 1501, 1481, 1467, 1421, 1407, 1393, 1362, 1251, 1246, 1079, 1055, 1043, 1039, 988, 936, 916, 859, 853, 832, 814, 637, 616, 615, 579, 545, 520, 489, 473, 448, 441, 413, 381, 373, 347, 333, 313, 297, 239, 188, 153, 151, 123, 108, 95, 88, 82, 48, 48, 38, 15, -460]}, "positions_Å": {"the saddle": "Cu56 3.75 3.68 12.27; Cu57 4.94 5.94 12.14; Cu59 7.59 1.41 12.29; Cu60 6.42 3.52 12.10; Cu61 7.54 5.81 12.25; Mo65 6.15 2.16 14.63; C66 4.50 0.48 15.26; C67 5.73 0.17 15.91; C68 6.47 -1.13 15.80; C69 6.05 1.26 16.76; C70 5.02 2.25 16.63; C71 4.07 1.76 15.70; H72 3.96 -0.17 14.59; H73 6.43 -1.52 14.78; H74 6.00 -1.87 16.45; H75 7.51 -1.03 16.09; H76 6.91 1.32 17.41; H77 4.97 3.19 17.16; H78 3.19 2.28 15.35; C79 7.32 3.59 15.34; O80 8.00 4.34 15.89; C81 7.98 1.34 14.39; O82 8.99 0.88 14.77; N83 5.19 3.54 13.55; O84 6.00 5.08 13.45", "the settled product": "Cu55 5.02 1.39 12.17; Cu56 3.69 3.67 12.21; Cu57 4.96 5.83 12.22; Cu59 7.58 1.44 12.25; Cu60 6.37 3.65 12.22; Cu61 7.63 5.81 12.22; Cu62 6.30 8.05 12.25; Mo65 6.19 2.15 14.60; C66 4.78 0.42 15.47; C67 6.09 0.21 16.00; C68 6.90 -1.03 15.85; C69 6.41 1.36 16.79; C70 5.30 2.26 16.73; C71 4.30 1.67 15.92; H72 4.25 -0.28 14.84; H73 6.76 -1.48 14.87; H74 6.59 -1.76 16.60; H75 7.97 -0.83 15.98; H76 7.33 1.51 17.33; H77 5.23 3.21 17.24; H78 3.36 2.12 15.65; C79 7.15 3.83 15.11; O80 7.71 4.72 15.57; C81 8.08 1.51 14.29; O82 9.14 1.14 14.67; N83 4.97 2.93 13.31; O84 6.29 6.52 13.34"}}, {"sort": "scission of its Mo–NO bond", "equation": "Mo(MeCp)(CO)₂(NO) → Mo(MeCp)(CO)₂* + NO*", "reacting_bonds": {"where_the_path's_search_began": "with only the ligand brought to a Cu atom bonded to nine Cu", "bonds_to_break": ["Mo65–N83"], "pairs_that_the_search_drew_together": ["N83–Cu49"]}, "outcome": "One saddle was found on the path.", "doubts": ["Some of these results are doubtful; see the notes after them."], "values": [{"quantity": "barrier, from the bound molecule to the highest saddle", "eV": {"r²SCAN+rVV10": 0.49, "optB88-vdW": 0.6, "rev-vdW-DF2": 0.61, "RPBE": 0.88}, "agreement": "The slab's 3 methods with dispersion span 0.12 eV, or 24% of r²SCAN+rVV10's value."}, {"quantity": "energy of the highest saddle, from the reactants apart", "eV": {"r²SCAN+rVV10": -0.79, "optB88-vdW": -0.2, "rev-vdW-DF2": -0.13, "RPBE": 2.07}, "agreement": "The slab's 3 methods with dispersion agree on the sign, and span 0.66 eV, or 84% of r²SCAN+rVV10's value. RPBE, without dispersion, has the opposite sign to r²SCAN+rVV10."}, {"quantity": "reaction energy with all the products on the surface, from the reactants apart", "eV": {"r²SCAN+rVV10": -1.33, "optB88-vdW": -0.76, "rev-vdW-DF2": -0.7, "RPBE": 1.39}, "agreement": "The slab's 3 methods with dispersion agree on the sign, and span 0.63 eV, or 47% of r²SCAN+rVV10's value. RPBE, without dispersion, has the opposite sign to r²SCAN+rVV10."}], "states": [{"state": "the saddle", "is": "a saddle", "energy_eV": -0.79, "lengths_Å": {"Mo65–N83": 2.57, "N83–Cu49": 1.97}, "imaginary_wavenumber_per_cm": 164, "bonded_neighbours_Å": {"Cu49": "N83 1.97, 9 Cu at 2.48 to 2.66, Mo65 2.84", "Mo65": "C81 1.97, C79 1.98, C69 2.28, C70 2.30, C67 2.36, C71 2.38, C66 2.41, N83 2.57, Cu52 2.61, Cu53 2.70, Cu49 2.84", "N83": "O84 1.24, Cu64 1.96, Cu49 1.97, Cu61 2.23, Mo65 2.57"}, "bader_charges_e": {"Cu49": 0.15, "Mo65": 1.27, "N83": -0.32, "sum over the atoms from the gas": -0.67}, "moments_muB": {"cell": 0.63, "Cu49": 0.03, "Mo65": 0.01, "N83": 0.24}, "work_function_eV": 4.06, "dipole_e_Å": 0.43, "other_bonds_since_the_reactants": "Cu52–Mo65, Cu53–Mo65, Cu53–C81, Cu61–N83 and Cu64–N83 formed"}, {"state": "the path's end", "is": "a minimum", "energy_eV": -1.33, "lengths_Å": {"Mo65–N83": 4.23, "N83–Cu49": 1.99}, "bonded_neighbours_Å": {"Cu49": "N83 1.99, 9 Cu at 2.50 to 2.59", "Mo65": "C81 1.95, C79 1.98, C69 2.29, C70 2.32, C67 2.34, C66 2.37, C71 2.38, Cu56 2.54, Cu52 2.58, Cu53 2.89, Cu51 2.96", "N83": "O84 1.21, Cu61 1.93, Cu64 1.96, Cu49 1.99"}, "bader_charges_e": {"Cu49": 0.18, "Mo65": 1.2, "N83": -0.2, "sum over the atoms from the gas": -0.67}, "moments_muB": {"cell": 0.67, "Cu49": 0.03, "Mo65": 0.01, "N83": 0.24}, "work_function_eV": 4.29, "dipole_e_Å": 0.32, "other_bonds_since_the_reactants": "Cu51–Mo65, Cu52–Mo65, Cu53–Mo65, Cu53–C79, Cu56–Mo65, Cu56–C81, Cu61–N83 and Cu64–N83 formed"}], "notes_on_the_results": {"doubts": ["The single point of the saddle has a force of 0.12 eV/Å, where the run that made its structure had 0.01. That run had no spin, and the single point has moments.", "The single point of the path's end has a force of 0.14 eV/Å, where the run that made its structure had 0.03. That run had no spin, and the single point has moments."]}}, {"sort": "scission of its Mo–CO bond", "equation": "Mo(MeCp)(CO)₂(NO) → Mo(MeCp)(CO)(NO)* + CO*", "reacting_bonds": {"where_the_path's_search_began": "with the molecule's Mo brought to a Cu atom bonded to nine Cu, and its C to a Cu atom bonded to nine Cu", "bonds_to_break": ["Mo65–C79"], "pairs_that_the_search_drew_together": ["Mo65–Cu54", "C79–Cu59"]}, "outcome": "4 saddles were found on the path.", "doubts": ["Some of these results are doubtful; see the notes after them."], "values": [{"quantity": "barrier, from the bound molecule to the highest later saddle", "eV": {"r²SCAN+rVV10": 0.03, "optB88-vdW": 0.08, "rev-vdW-DF2": 0.07, "RPBE": 0.11}, "agreement": "The slab's 3 methods with dispersion span 0.05 eV."}, {"quantity": "energy of the highest later saddle, from the reactants apart", "eV": {"r²SCAN+rVV10": -1.25, "optB88-vdW": -0.73, "rev-vdW-DF2": -0.68, "RPBE": 1.3}, "agreement": "The slab's 3 methods with dispersion agree on the sign, and span 0.57 eV, or 46% of r²SCAN+rVV10's value. RPBE, without dispersion, has the opposite sign to r²SCAN+rVV10."}, {"quantity": "energy of an earlier saddle, which the molecule crosses as it binds, from the reactants apart", "eV": {"r²SCAN+rVV10": -0.58, "optB88-vdW": -0.45, "rev-vdW-DF2": -0.26, "RPBE": 1.18}, "agreement": "The slab's 3 methods with dispersion agree on the sign, and span 0.32 eV, or 55% of r²SCAN+rVV10's value. RPBE, without dispersion, has the opposite sign to r²SCAN+rVV10."}, {"quantity": "largest rise to a saddle on the path itself, between the two states that give it in r²SCAN+rVV10", "definition": "The energy of saddle 1 less that of intermediate 1. It's the path's largest rise from a minimum to a later saddle.", "eV": {"r²SCAN+rVV10": 0.17, "optB88-vdW": 0.28, "rev-vdW-DF2": 0.26, "RPBE": 0.7}, "agreement": "The slab's 3 methods with dispersion span 0.11 eV, or 65% of r²SCAN+rVV10's value."}, {"quantity": "reaction energy with all the products on the surface, from the reactants apart", "eV": {"r²SCAN+rVV10": -1.84, "optB88-vdW": -1.33, "rev-vdW-DF2": -1.26, "RPBE": 0.69}, "agreement": "The slab's 3 methods with dispersion agree on the sign, and span 0.58 eV, or 32% of r²SCAN+rVV10's value. RPBE, without dispersion, has the opposite sign to r²SCAN+rVV10."}], "notes": ["Where two minima follow each other on the path, the saddle between them wasn't located. They can differ in conformation or in bonding.", "In the potential, 2 of the 46 paths that were found reached the product with no saddle."], "states": [{"state": "saddle 2", "is": "a saddle", "energy_eV": -1.25, "lengths_Å": {"Mo65–C79": 2.37, "Mo65–Cu54": 3.22, "C79–Cu59": 1.89}, "imaginary_wavenumber_per_cm": 93, "bonded_neighbours_Å": {"Cu54": "9 Cu at 2.51 to 2.53", "Cu59": "C79 1.89, 9 Cu at 2.49 to 2.57, Mo65 2.81", "Mo65": "N83 1.80, C81 2.02, C71 2.30, C66 2.30, C70 2.36, C79 2.37, C67 2.41, C69 2.42, Cu55 2.75, Cu59 2.81", "C79": "O80 1.18, Cu59 1.89, Mo65 2.37"}, "bader_charges_e": {"Cu54": -0.02, "Cu59": 0.08, "Mo65": 1.44, "C79": 0.68, "sum over the atoms from the gas": -0.32}, "work_function_eV": 3.82, "dipole_e_Å": 0.55, "other_bonds_since_the_reactants": "Cu55–Mo65 and Cu55–C81 formed"}, {"state": "the path's end", "is": "a minimum", "energy_eV": -1.84, "lengths_Å": {"Mo65–C79": 4.71, "Mo65–Cu54": 2.63, "C79–Cu59": 3.3}, "bonded_neighbours_Å": {"Cu54": "9 Cu at 2.48 to 2.56, Mo65 2.63", "Cu59": "9 Cu at 2.50 to 2.56, Mo65 2.80", "Mo65": "N83 1.81, C81 1.98, C66 2.30, C71 2.31, C70 2.38, C67 2.41, C69 2.44, Cu54 2.63, Cu55 2.74, Cu59 2.80", "C79": "O80 1.17, Cu52 2.00, Cu63 2.01, Cu64 2.06"}, "bader_charges_e": {"Cu54": -0.13, "Cu59": 0.0, "Mo65": 1.33, "C79": 0.72, "sum over the atoms from the gas": -0.36}, "work_function_eV": 4.06, "dipole_e_Å": 0.43, "other_bonds_since_the_reactants": "Cu52–C79, Cu55–Mo65, Cu55–C81, Cu59–Mo65, Cu63–C79 and Cu64–C79 formed"}], "notes_on_the_results": {"doubts": ["The bound molecule, or a like form of it, lies on its path, past a saddle at -0.58 eV in r²SCAN+rVV10. That saddle counts in the rate from the gas and in desorption, though another way in might be lower. The top that is given is the highest after it, and its vibrations are estimated.", "Another proposed path, which might be lower, came to nothing in DFT. It reacted in another way first.", "At saddle 1 none of the step's own bonds is clearly forming or breaking: each is either well beyond a bond's length or little changed by the unstable mode, in which N83 moves most. So it's either a very loose saddle or that of another motion on the way, such as a group's turning. Values that rest on it are this path's, and a better path may lie lower."]}}, {"sort": "scission of one of its C–H bonds", "equation": "Mo(MeCp)(CO)₂(NO) → C₈H₆MoNO₃* + H*, by C–H scission", "reacting_bonds": {"where_the_path's_search_began": "at a C bonded to two C, one H and one Mo, over one Cu atom", "bonds_to_break": ["C66–H72"], "pairs_that_the_search_drew_together": ["H72–Cu52", "C66–Cu52"]}, "outcome": "One saddle was found on the path.", "doubts": ["Some of these results are doubtful; see the notes after them."], "values": [{"quantity": "barrier, from the bound molecule to the highest saddle", "eV": {"r²SCAN+rVV10": 1.54, "optB88-vdW": 1.59, "rev-vdW-DF2": 1.56, "RPBE": 1.73}, "agreement": "The slab's 3 methods with dispersion span 0.05 eV, or 3% of r²SCAN+rVV10's value."}, {"quantity": "energy of the highest saddle, from the reactants apart", "eV": {"r²SCAN+rVV10": 0.26, "optB88-vdW": 0.79, "rev-vdW-DF2": 0.82, "RPBE": 2.92}, "agreement": "The slab's 3 methods with dispersion agree on the sign, and span 0.56 eV, or 215% of r²SCAN+rVV10's value. RPBE, without dispersion, has the same sign as r²SCAN+rVV10."}, {"quantity": "reaction energy with all the products on the surface, from the reactants apart", "eV": {"r²SCAN+rVV10": -0.81, "optB88-vdW": -0.34, "rev-vdW-DF2": -0.25, "RPBE": 1.61}, "agreement": "The slab's 3 methods with dispersion agree on the sign, and span 0.56 eV, or 69% of r²SCAN+rVV10's value. RPBE, without dispersion, has the opposite sign to r²SCAN+rVV10."}], "states": [{"state": "the saddle", "is": "a saddle", "energy_eV": 0.26, "lengths_Å": {"C66–H72": 1.66, "H72–Cu52": 1.76, "C66–Cu52": 2.01}, "imaginary_wavenumber_per_cm": 819, "bonded_neighbours_Å": {"Cu52": "H72 1.76, C66 2.01, 9 Cu at 2.52 to 2.66", "C66": "C67 1.44, C71 1.45, Cu52 2.01, Mo65 2.32", "H72": "Cu52 1.76, Cu56 1.78, Cu51 1.79"}, "bader_charges_e": {"Cu52": 0.18, "C66": -0.33, "H72": -0.1, "sum over the atoms from the gas": -0.57}, "work_function_eV": 3.75, "dipole_e_Å": 0.58, "other_bonds_since_the_reactants": "Cu51–H72, Cu56–H72, Cu60–O84, Cu64–Mo65 and Cu64–N83 formed"}, {"state": "the path's end", "is": "a minimum", "energy_eV": -0.81, "lengths_Å": {"C66–H72": 2.99, "H72–Cu52": 1.75, "C66–Cu52": 2.18}, "bonded_neighbours_Å": {"Cu52": "H72 1.75, C66 2.18, 9 Cu at 2.46 to 2.71", "C66": "C67 1.46, C71 1.46, Cu64 2.04, Cu52 2.18, Mo65 2.42", "H72": "Cu56 1.70, Cu51 1.73, Cu52 1.75"}, "bader_charges_e": {"Cu52": 0.23, "C66": -0.41, "H72": -0.31, "sum over the atoms from the gas": -0.71}, "work_function_eV": 4.04, "dipole_e_Å": 0.45, "other_bonds_since_the_reactants": "Cu51–H72, Cu56–H72 and Cu64–C66 formed"}], "notes_on_the_results": {"doubts": ["Another proposed path, which might be lower, came to nothing in DFT. It reacted in another way first."]}}], "rates": {"about": "Rates are by transition-state theory, from each named method's energies on r²SCAN+rVV10's structures, with a value for each temperature. The spread is the range of the methods' logarithms. rev-vdW-DF2 and optB88-vdW are close kin, so their agreement shows little. Gases are ideal, with their translation, rigid rotation, symmetry number and spin. Calculated vibrations are r²SCAN+rVV10's harmonic ones, of the whole molecule and of the surface's light atoms that it engages. A small imaginary one counts as real, and any under 50 cm⁻¹ is raised to that. Estimated vibrations come from a rule of ours, which turns a gas's rigid motions into soft vibrations and is fitted to calculated ones, so their prefactors are only typical ones. On 919 calculated states, most of them outside that fit, it misses the free energy's thermal part by 12% on average (about 13-fold in a rate at 280 °C), and by far more with bulky ligands, so it's shifted to match a like calculated state where there is one. Every site is taken to cover 0.2 nm², to match the calculated one, to ignore its neighbours and to trap each molecule that strikes it while it's empty. Desorption follows from that by detailed balance. Where an earlier saddle lies between the gas and the bound molecule, desorption has to cross that too. “At once” marks a constant over kT/h, about 10¹³ s⁻¹, where this theory fails and no spread is given. A reaction's rate is how fast an unreacted site is converted for good, if that were its only reaction. A product can fall back until its by-product leaves, or until a further step uses it up, which is assumed to take a second. Only the time that a site spends unreacted is counted, so a rate can exceed that step's. An H atom that splits off an arriving molecule on a metal is assumed not to return. The rate includes the wait for a molecule, so it can't exceed the collisions, and methods that all reach that limit may still differ on the barrier. Tunnelling, other conformers and a weakly bound molecule's free gliding are left out, so the spread isn't the whole error. These are single steps on an ideal face, and not rates of growth.", "celsius": [150, 250, 350, 450], "gas_pressure_Pa": 10, "log10_collisions_with_a_site_per_second": [4.2, 4.2, 4.1, 4.1], "the_whole_molecule": {"vibrations": "calculated", "entropy_of_adsorption_J_per_mol_K_at_250_C_and_1_bar": -199, "desorption": {"log10_prefactor_per_second_at_250_C": 14.9, "arrhenius_activation_energy_eV_at_250_C": {"r²SCAN+rVV10": 0.92}, "log10_rate_constant_per_second": {"r²SCAN+rVV10": [3.7, 6.1, 7.4, 8.2], "rev-vdW-DF2": [7.3, 8.5, 9.3, 9.8], "optB88-vdW": [8.7, 9.7, 10.2, 10.7], "spread": [5.0, 3.6, 2.8, 2.5]}}, "log10_share_of_sites_taken_if_it_did_not_react": {"r²SCAN+rVV10": [-0.1, -2.4, -4.3, -5.7], "rev-vdW-DF2": [-5.9, -7.6, -8.7, -9.4], "optB88-vdW": [-5.2, -7.0, -8.2, -9.0], "spread": [5.8, 5.2, 4.4, 3.7]}}, "reactions": [{"equation": "Mo(MeCp)(CO)₂(NO) → O* + C₈H₇MoNO₂*", "vibrations": "calculated and estimated", "over_its_transition_state_from_the_bound_molecule": {"log10_prefactor_per_second_at_250_C": 12.4, "arrhenius_activation_energy_eV_at_250_C": {"r²SCAN+rVV10": 0.67, "rev-vdW-DF2": 0.81, "optB88-vdW": 0.75}, "log10_rate_constant_per_second": {"r²SCAN+rVV10": [4.5, 6.0, 7.0, 7.8], "rev-vdW-DF2": [2.7, 4.6, 5.8, 6.8], "optB88-vdW": [3.5, 5.2, 6.4, 7.2], "spread": [1.8, 1.4, 1.2, 1.0]}}, "log10_reverse_rate_constant_per_second": {"r²SCAN+rVV10": [-9.7, -5.5, -2.6, -0.5], "rev-vdW-DF2": [-6.9, -3.2, -0.6, 1.2], "optB88-vdW": [-6.8, -3.1, -0.5, 1.3], "spread": [2.9, 2.4, 2.1, 1.8]}, "log10_chance_that_a_colliding_molecule_reacts_before_it_leaves": {"r²SCAN+rVV10": [-0.1, -0.7, -1.4, -2.1], "rev-vdW-DF2": [-7.4, -7.1, -7.0, -8.0], "optB88-vdW": [-5.9, -5.9, -6.0, -7.2], "spread": [7.3, 6.4, 5.6, 5.9]}}, {"equation": "Mo(MeCp)(CO)₂(NO) → Mo(MeCp)(CO)₂* + NO*", "note": "By r²SCAN+rVV10 at 150 °C its product mostly falls back, so its rate rests on the assumed further step, and would be higher if that is quicker, as when its parts move apart on the metal or one of them desorbs.", "vibrations": "calculated", "over_its_transition_state_from_the_bound_molecule": {"log10_prefactor_per_second_at_250_C": 12.5, "log10_rate_constant_per_second": {"r²SCAN+rVV10": [6.9, 8.0, 8.7, 9.3], "rev-vdW-DF2": [5.6, 6.9, 7.8, 8.5], "optB88-vdW": [5.6, 6.9, 7.8, 8.5], "spread": [1.3, 1.1, 0.9, 0.8]}}}, {"equation": "Mo(MeCp)(CO)₂(NO) → Mo(MeCp)(CO)(NO)* + CO*", "note": "By r²SCAN+rVV10 at 250 °C its product mostly falls back, so its rate rests on the assumed further step, and would be higher if that is quicker, as when its parts move apart on the metal or one of them desorbs.", "vibrations": "calculated and estimated", "over_its_transition_state_from_the_bound_molecule": {"log10_prefactor_per_second_at_250_C": 13.5, "arrhenius_activation_energy_eV_at_250_C": {"r²SCAN+rVV10": 0.08, "rev-vdW-DF2": 0.11, "optB88-vdW": 0.12}, "log10_rate_constant_per_second": {"r²SCAN+rVV10": [12.6, 12.7, 12.9, 13.0], "rev-vdW-DF2": [12.2, 12.4, 12.6, 12.7], "optB88-vdW": [12.0, 12.3, 12.5, 12.7], "spread": [0.6, 0.4, 0.4, 0.3]}}, "log10_reverse_rate_constant_per_second": {"r²SCAN+rVV10": [6.0, 7.4, 8.4, 9.2], "rev-vdW-DF2": [6.0, 7.5, 8.5, 9.2], "optB88-vdW": [5.8, 7.3, 8.3, 9.1], "spread": [0.2, 0.2, 0.2, 0.1]}}, {"equation": "Mo(MeCp)(CO)₂(NO) → C₈H₆MoNO₃* + H*, by C–H scission", "note": "By r²SCAN+rVV10 at 250 °C its H could return within a second, so its rate holds only if that H is carried off.", "vibrations": "calculated and estimated", "over_its_transition_state_from_the_bound_molecule": {"log10_prefactor_per_second_at_250_C": 12.5, "log10_rate_constant_per_second": {"r²SCAN+rVV10": [-4.9, -1.6, 0.7, 2.3], "rev-vdW-DF2": [-5.2, -1.8, 0.5, 2.2], "optB88-vdW": [-5.5, -2.1, 0.3, 2.0], "spread": [0.6, 0.5, 0.4, 0.3]}}}]}, "run_times": ["placing of the adsorbate's starts, by geometry alone: 4 s on 4 vCPUs (Intel Xeon).", "relaxations with a learned potential, and not DFT, 2 runs (84 atoms): 1 to 53 s each on one shared H100.", "anneals by molecular dynamics, and relaxations with a learned potential, and not DFT, 5 runs (84 atoms): 17 to 106 s each on one shared H100.", "search for poses with the learned potential PET-MAD-S 1.6.0 and D3 (84 atoms): 1,056 s on 16 vCPUs (AMD EPYC).", "r²SCAN+rVV10 relaxation, with the learned potential PET-MAD choosing the steps, 10 runs (64 to 84 atoms): 85 to 1,607 s each on 16 vCPUs (AMD EPYC, Intel Xeon).", "r²SCAN+rVV10 single point, with a search for lower electronic states, 20 runs (64 to 84 atoms): 797 to 7,029 s each on 16 vCPUs (AMD EPYC, Intel Xeon).", "r²SCAN+rVV10 relaxation of a molecule in the DFT code, with the learned potential PET-MAD choosing the steps (20 atoms): 102 s on 16 vCPUs (Intel Xeon).", "r²SCAN+rVV10 single point of a molecule in the DFT code, with a search for lower electronic states (20 atoms): 65 s on 16 vCPUs (AMD EPYC).", "search for the step's paths with the learned potential PET-MAD and D3(BJ), 4 runs (84 atoms): 709 to 1,739 s each on 32 vCPUs (AMD EPYC, Intel Xeon).", "r²SCAN+rVV10 search for saddles and their ends in the DFT code, with the learned potential PET-MAD choosing the steps, 4 runs (84 atoms): 4,097 to 20,489 s each on 32 vCPUs (AMD EPYC, Intel Xeon).", "a run of the DFT code that needed more memory, 15 runs (84 atoms): 401 to 3,080 s each on 16 vCPUs (AMD EPYC, Intel Xeon).", "r²SCAN+rVV10 single point, with a search for lower electronic states, 5 runs (84 atoms): 482 to 3,326 s each on 32 vCPUs (AMD EPYC, Intel Xeon).", "rev-vdW-DF2 single point of a molecule in the DFT code, with a search for lower electronic states (20 atoms): 19 s on 16 vCPUs (AMD EPYC).", "optB88-vdW single point of a molecule in the DFT code, with a search for lower electronic states (20 atoms): 22 s on 16 vCPUs (AMD EPYC).", "RPBE single point of a molecule in the DFT code, with a search for lower electronic states (20 atoms): 14 s on 16 vCPUs (AMD EPYC).", "rev-vdW-DF2 single point, with a search for lower electronic states, 2 runs (64 to 84 atoms): 259 to 2,162 s each on 16 vCPUs (AMD EPYC, Intel Xeon).", "optB88-vdW single point, with a search for lower electronic states, 2 runs (64 to 84 atoms): 250 to 428 s each on 16 vCPUs (AMD EPYC).", "RPBE single point, with a search for lower electronic states, 2 runs (64 to 84 atoms): 344 to 475 s each on 16 vCPUs (AMD EPYC, Intel Xeon).", "rev-vdW-DF2 single points on 8 structures in the DFT code, with a search for lower electronic states (84 atoms): 6,303 s on 32 vCPUs (Intel Xeon).", "optB88-vdW single points on 8 structures in the DFT code, with a search for lower electronic states (84 atoms): 6,839 s on 32 vCPUs (Intel Xeon).", "RPBE single points on 8 structures in the DFT code, with a search for lower electronic states (84 atoms): 2,859 s on 32 vCPUs (AMD EPYC).", "r²SCAN+rVV10 relaxation, with the learned potential PET-MAD choosing the steps (84 atoms): 758 s on 32 vCPUs (AMD EPYC).", "rev-vdW-DF2 single points on 3 structures in the DFT code, with a search for lower electronic states, 3 runs (84 atoms): 823 to 2,262 s each on 32 vCPUs (AMD EPYC, Intel Xeon).", "optB88-vdW single points on 3 structures in the DFT code, with a search for lower electronic states, 3 runs (84 atoms): 887 to 1,122 s each on 32 vCPUs (AMD EPYC).", "RPBE single points on 3 structures in the DFT code, with a search for lower electronic states, 2 runs (84 atoms): 1,107 to 3,010 s each on 32 vCPUs (AMD EPYC, Intel Xeon).", "RPBE single points on 3 structures in the DFT code, with a search for lower electronic states (84 atoms): 6,475 s on 16 vCPUs (Intel Xeon).", "r²SCAN+rVV10 force constants by finite differences in the DFT code, 23 runs (20 to 84 atoms): 604 to 9,863 s each on 16 vCPUs (AMD EPYC, Intel Xeon).", "rev-vdW-DF2 single point, with a search for lower electronic states (84 atoms): 350 s on 32 vCPUs (AMD EPYC).", "optB88-vdW single point, with a search for lower electronic states (84 atoms): 348 s on 32 vCPUs (AMD EPYC).", "RPBE single point, with a search for lower electronic states (84 atoms): 435 s on 32 vCPUs (AMD EPYC)."]}